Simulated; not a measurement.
{"formula": "CaMg(AsO4)F", "space_group": "C2/c", "property": "point defect", "of": {"defect": "La on Ca's site"}, "method": {"name": "HSE06 supercell at one k-point, with the atoms held where r²SCAN left them after a search in PBEsol, and corrected for its size", "program": "VASP 6.6.1, with our DFT code for the band gap and the permittivities, and pydefect 0.10.1 for the correction"}, "notes": ["Charges from +1 to −1 were calculated, in a supercell of 80 atoms whose images lie 10.0 Å apart. There, at one mean-value k-point, away from Γ, VASP relaxed eleven defect structures with PBEsol, and then, with r²SCAN, the best at each charge that the defect held. A relaxation stops, often at its first step in the second functional, once it is predicted to gain under 4 meV more in the first or 8 meV in the second, and that gain is counted. One that runs out of steps may have up to 50 meV left. The size correction (after Kumagai and Oba) uses a static permittivity of 7.9 to 15.1 by axis.", "Where La has a partly filled d or f shell, its levels are less sure, since its structures and spins come from semilocal functionals, and a hybrid too can misplace such a shell.", "This La has its usual valence at a charge of +1, so at −1 the last electrons may be trapped on the host's atoms beside it. Only the nearest neighbours are listed, so longer bonds may be left out.", "The remaining notes are on the crystal's structure and ground state.", "The gap in r²SCAN is typically 20 to 30% too narrow, by our tests."], "caution": "Some of these results are doubtful; see the notes after them.", "structure": {"cell": {"a": 6.698, "b": 8.944, "c": 7.066, "beta": 113.42}, "sites": [["Ca", "4e", 0, 0.3322, 0.25], ["Mg", "4a", 0, 0, 0], ["As", "4e", 0, 0.6787, 0.25], ["O", "8f", 0.1133, 0.2152, 0.6203], ["O", "8f", 0.179, 0.438, 0.9231], ["F", "4e", 0, 0.0818, 0.25]], "relaxed_in": "r²SCAN", "starting_structure": "a calculated one from the Materials Project"}, "values": {"host_band_gap_eV": 6.32, "stable_charges": [1, -1], "transition_levels": [{"charges": "+1/-1", "above_valence_band_eV": 5.25, "below_conduction_band_eV": 1.07}]}, "ground_state": {"method": "r²SCAN", "program": "our DFT code", "energy_above_hull_meV_per_atom": 0, "magnetic_order": "none"}, "notes_on_the_results": {"notes": ["VASP then ran HSE06 on three of the defect's structures and on the perfect cell, with the atoms held. Those are the states that were stable in r²SCAN or might become so, with any other spin that lay lowest in PBEsol but that neither of the two could hold, and the hybrid hasn't tested any other charge. The valence-band top is the perfect cell's highest level, moved by r²SCAN's step from its k-point to the true top, and the gap of 6.3 eV is HSE06's by our DFT code.", "As the Fermi level rises through the gap, the defect's charge goes from +1 to −1. (+1/−1) lies 5.25 eV above the valence-band top and 1.07 eV below the conduction-band bottom. It takes more than one electron at once (negative U), and there the charge 0 lies 0.47 eV higher.", "Counting from the valence-band top, the study from r²SCAN's energies, in the same gap, has (+1/0) at 4.77 eV; (0/−1) unsettled at 5.51 eV. That study's energy at a charge of 0 isn't plain r²SCAN's, whose self-interaction tends to spread a carrier. The trapped electron's energy is taken from its orbital, as calculated in the same structure without that carrier. Not all of that study's levels are settled.", "At a charge of +1, it has 1 F at 2.36 Å and 6 O at 2.46 to 2.63 Å, where Ca had 1 F at 2.24 Å and 6 O at 2.42 to 2.63 Å. At a charge of −1, it has 5 O at 2.17 to 2.69 Å and 1 F at 2.43 Å, where Ca had 1 F at 2.24 Å and 6 O at 2.42 to 2.63 Å (of which 1 O is now 2.89 Å away), and one O atom has moved 0.8 Å off its site.", "With self-interaction taken out, the study in r²SCAN traps an electron 1.55 eV from the conduction-band bottom, at a charge of 0. Methods can differ by half an eV or more on such a carrier, even on one structure.", "HSE06 often makes so wide a gap too narrow, by a few tenths of an eV or, in the widest, by over 2 eV, so levels may lie further from one edge or both than is given, and one just inside the true gap may be missed.", "The remaining notes are on the crystal's structure and ground state.", "The crystal's relaxation began in space group Cc with 16 atoms in the primitive cell, and ended within 0.03 Å of the higher symmetry of space group C2/c."], "on_the_method": {"known_error": "Twenty donors' levels were 0.13 eV from measured ones on average, but the eight deeper than 0.1 eV were 0.3 off and the worst 1.2."}}, "run_times": {"this_property": ["Our DFT code, r²SCAN single point (16 atoms, 48 k-points): 9 s on 4 vCPUs (AMD EPYC).", "Our DFT code, HSE06 single point (16 atoms, 30 k-points): 26 s on 16 vCPUs (AMD EPYC).", "Our DFT code, r²SCAN single point with band energies (16 atoms, 120 k-points, bands at 4 k-points): 17 s on 4 vCPUs (AMD EPYC).", "Our DFT code, r²SCAN DFPT Γ-point phonons, permittivity and Born charges with their ground state (16 atoms, 48 k-points, further k-points of its own for the field's response): 34 s on 16 vCPUs (AMD EPYC).", "pydefect, finite-size charge corrections, 20 runs: 2 to 3 s each on 4 vCPUs (AMD EPYC), summing to 50 s.", "Its runs, timed or not, include those on the perfect crystal, and the semilocal search for the defect's structures."]}}